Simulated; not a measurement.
{"formula": "Co3Ir5", "space_group": "Cmmm", "property": "altermagnetism and spin splitting", "method": {"name": "r²SCAN", "program": "dft", "known_error": "Its classing of a given order agreed with a second analysis for all 137 antiferromagnets in our tests, so it is as sure as the calculated order and structure."}, "notes": ["The values leave out spin–orbit coupling.", "The remaining notes are on the crystal's structure and ground state.", "r²SCAN puts the magnetic metals Cr, Fe and Co too low in energy beside many of their compounds, so one that has been made can seem unstable, most of all where that element is among its competing phases.", "r²SCAN can give a metal moments that are too large, or that the real one lacks, and can choose the wrong order."], "caution": "The crystal's structure or ground state is in some doubt; see the notes after the results.", "values": {"is_altermagnet": false, "largest_spin_moment_within_a_sphere_μB": 2.05}, "structure": {"cell": {"a": 7.336, "b": 7.609, "c": 3.774}, "sites": [["Co", "2a", 0, 0, 0], ["Co", "4j", 0, 0.256, 0.5], ["Ir", "2b", 0.5, 0, 0], ["Ir", "4e", 0.25, 0.25, 0], ["Ir", "4h", 0.2423, 0, 0.5]], "relaxed_in": "r²SCAN", "starting_structure": "a calculated one from the Alexandria database"}, "ground_state": {"method": "r²SCAN", "program": "dft", "energy_above_hull_meV_per_atom": 61, "magnetic_order": "antiferromagnetic"}, "notes_on_the_results": {"notes": ["In the calculated order, spins are opposed in half of the Co1–Co2 pairs at 2.71 Å and in none of the Co2–Co2 pairs at 3.67 Å. An element's sites are numbered as they come in the structure. The real crystal's pattern can be another.", "It isn't an altermagnet, since a translation takes one spin's atoms to the other's, which makes the two spins' bands the same at every k-point. None of the orders that were searched is one.", "The remaining notes are on the crystal's structure and ground state.", "Another structure of this formula, one from Alexandria in space group C2/c, lies 18 meV per atom below the crystal.", "In its magnetic order, a distortion shifts atoms by up to 0.02 Å, which is averaged out in the structure that is given."]}}